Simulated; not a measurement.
{"formula": "BaSr3Zr4O12", "space_group": "Pm", "property": "lattice thermal conductivity", "of": {"temperature_K": 300}, "method": {"name": "the phonons' Boltzmann equation with three-phonon, four-phonon and isotope scattering, and wave-like tunnelling between branches, on forces from r²SCAN", "program": "The DFT code, phono3py 4.13 and FourPhonon 1.3, with our own scripts for the force constants", "known_error": "In our test of r²SCAN near 300 K on 44 crystals that are bonded in three dimensions, it lay typically 13% above single crystals' measured values and 50% above polycrystals', and one in ten was off by a factor of 2."}, "notes": ["Ba and Sr are ordered here on sites with like surroundings, over which a real sample may mix them at random. The conductivity is the ordered model's. Scattering by disorder is left out, so the disordered alloy's may be several times lower, above all where it mixes unlike masses.", "The conductivity is a mean over directions, for the perfect lattice as it is at 0 K, whether or not that survives to this temperature.", "The force constants were fitted to the forces in 142 randomly displaced supercells, with Born charges found by perturbation theory with r²SCAN.", "The strongest bonds set the cubic forces' share, which says little of a loosely held atom.", "The carriers' medians are weighted by the heat that each mode carries, and that of the free path needn't be the product of the other two. These medians follow whichever modes still carry the heat, so more scattering can raise them.", "Branches are counted from the lowest at each wavevector.", "The phonons' mesh has 405 wavevectors, and a listed mode's share of the heat is that of all its equivalent wavevectors together. The modes nearest Γ also stand for the longer waves that the mesh misses, so their shares, and those of the lowest frequencies, depend on the mesh.", "Tunnelling between branches is in the conductivity, and is left out of the shares of the heat and of the medians.", "An element's sites are numbered in the order in which the structure lists them.", "Wavevectors q are in the reciprocal axes of the conventional cell.", "The remaining notes are on the crystal's structure and ground state.", "The gap in r²SCAN is typically 20 to 30% too narrow, by our tests."], "values": {"conductivity_W_per_m_K": 2.7, "conductivity_by_axis_W_per_m_K": {"a": 2.8, "b": 2.5, "c": 2.7}, "isotopically_pure_conductivity_W_per_m_K": 2.7, "conductivity_in_100_nm_grains_W_per_m_K": 2.2, "conductivity_by_axis_within_one_100_nm_grain_W_per_m_K": {"a": 2.3, "b": 2.2, "c": 2.2}, "frequency_below_which_heat_is_carried_in_100_nm_grains_cm-1": {"50%": 90, "90%": 331}, "percent_of_heat_by_the_lowest_three_branches_in_100_nm_grains": 49, "lattice_thermal_diffusivity_mm2_per_s": 1.1, "isochoric_heat_capacity_MJ_per_m3_K": 2.42, "heat_carriers": {"median_free_path_nm": 12, "median_speed_km_per_s": 3.0, "median_lifetime_ps": 4.2, "percent_of_heat_capacity_that_carries_half_the_heat": 0.63}, "frequency_below_which_heat_is_carried_cm-1": {"50%": 66, "90%": 307}, "percent_of_heat_by_frequency_cm-1": {"0 to 50": 39, "50 to 100": 24, "100 to 150": 7, "150 to 200": 10, "200 to 250": 6, "250 to 300": 4, "300 to 350": 4, "350 to 400": 2, "over 400": 4}, "percent_of_heat_by_branch": {"1": 20, "2": 24, "3": 16, "4": 1, "5": 0, "6": 0, "7 to 60": 39}, "modes_that_carry_the_most_heat": [{"branch": 1, "at": "q = (1/9, 0, 0)", "equivalent_wavevectors": 2, "frequency_cm-1": 25, "speed_km_per_s": 3.8, "lifetime_ps": 47, "percent_of_heat": 4.0}, {"branch": 3, "at": "q = (0, 0, 1/9)", "equivalent_wavevectors": 2, "frequency_cm-1": 43, "speed_km_per_s": 6.5, "lifetime_ps": 15, "percent_of_heat": 3.7}, {"branch": 3, "at": "q = (1/9, 0, 0)", "equivalent_wavevectors": 2, "frequency_cm-1": 43, "speed_km_per_s": 6.5, "lifetime_ps": 14, "percent_of_heat": 3.5}, {"branch": 2, "at": "q = (0, 0, 1/9)", "equivalent_wavevectors": 2, "frequency_cm-1": 24, "speed_km_per_s": 3.8, "lifetime_ps": 36, "percent_of_heat": 3.0}, {"branch": 1, "at": "q = (0, 1/5, 0)", "equivalent_wavevectors": 2, "frequency_cm-1": 30, "speed_km_per_s": 3.5, "lifetime_ps": 25, "percent_of_heat": 2.6}, {"branch": 3, "at": "q = (1/9, 1/5, 0)", "equivalent_wavevectors": 4, "frequency_cm-1": 69, "speed_km_per_s": 6.0, "lifetime_ps": 5.7, "percent_of_heat": 2.5}, {"branch": 2, "at": "q = (0, 1/5, 0)", "equivalent_wavevectors": 2, "frequency_cm-1": 31, "speed_km_per_s": 3.5, "lifetime_ps": 24, "percent_of_heat": 2.4}, {"branch": 3, "at": "q = (0, 1/5, 1/9)", "equivalent_wavevectors": 4, "frequency_cm-1": 69, "speed_km_per_s": 5.8, "lifetime_ps": 4.7, "percent_of_heat": 2.0}], "heat_capacity_weighted_anharmonic_linewidth_percent_of_frequency": 3.8, "cubic_forces_at_classical_thermal_displacements_percent_of_harmonic": 14, "four_phonon_percent_of_heat_carrying_phonons_scattering": 13, "tunnelling_percent_of_conductivity": 26}, "structure": {"cell": {"a": 5.845, "b": 8.259, "c": 5.862, "beta": 90.18}, "sites": [["Ba", "1a", 0.0002, 0, 0.0014], ["Sr", "1a", 0.4896, 0, 0.4873], ["Sr", "1b", 0.4981, 0.5, 0.5337], ["Sr", "1b", 0.9905, 0.5, 0.0411], ["Zr", "2c", 0.4952, 0.2531, 0.0117], ["Zr", "2c", 0.9963, 0.2524, 0.5154], ["O", "1a", 0.5437, 0, 0.0366], ["O", "1a", 0.9279, 0, 0.5099], ["O", "1b", 0.064, 0.5, 0.5087], ["O", "1b", 0.4231, 0.5, 0.9853], ["O", "2c", 0.2226, 0.2294, 0.2386], ["O", "2c", 0.2803, 0.2126, 0.7285], ["O", "2c", 0.7212, 0.2909, 0.2878], ["O", "2c", 0.7764, 0.2862, 0.7926]], "relaxed_in": "r²SCAN", "starting_structure": "a calculated one from the Materials Project"}, "ground_state": {"method": "r²SCAN", "program": "dft", "energy_above_hull_meV_per_atom": 9, "magnetic_order": "none"}, "notes_on_the_results": {"notes": ["The conductivity would be 12% higher without four-phonon scattering, and unchanged in the relaxation-time approximation.", "Our own correction for the longest sound waves, which phono3py's mesh samples poorly, gives 11% of the conductivity.", "The grains' walls are taken to scatter every phonon. The conductivity in grains includes 0.70 W/(m K) of tunnelling, which was calculated again with the walls' scattering added to the modes' widths. The values by axis within one grain include tunnelling.", "Tunnelling isn't calculated again for the mean values without four-phonon scattering and with one isotope of each element, but is held at 0.70 W/(m K).", "By the fitted force constants, the lowest optical mode at Γ is 79 cm⁻¹, moving the atoms mostly along c, with 54% of its kinetic energy on Sr (35% on Sr3 and 13% on Sr1) and 35% on O; and the lowest mode of the waves that double the cell, at q = (0, 1/2, 0), is 62 cm⁻¹, moving the atoms mostly along c, with 59% of its kinetic energy on Sr (35% on Sr3 and 23% on Sr2), 24% on Zr (12% on Zr1 and 12% on Zr2) and 17% on O. A mode can be low because its atoms are heavy, so these shares needn't show which atom is held most loosely.", "A separate calculation of its harmonic spectrum, by frozen waves, found no imaginary mode at its own wavevectors."]}, "run_times": {"this_property": ["Drawing of randomly displaced supercells: 3 s on 4 vCPUs (AMD EPYC).", "r²SCAN single point, 124 runs: from 6 s (60 atoms, 6 k-points) to 30 s (100 atoms, 9 k-points) on 16 vCPUs (AMD EPYC), summing to 26 min.", "r²SCAN single point, 22 runs: from 17 s to 26 s (both of those: 60 atoms, 4 k-points) on 4 vCPUs (AMD EPYC), summing to 8.2 min.", "r²SCAN DFPT permittivity and Born charges with their ground state (20 atoms, 36 k-points, further k-points of its own for the field's response): 24 s on 16 vCPUs (AMD EPYC).", "phono3py and FourPhonon, phonon Boltzmann transport with three-phonon scattering and randomly sampled four-phonon processes, after a fit of force constants to given forces (20 atoms, 405 three-phonon q-points): 21 min on 16 vCPUs (AMD EPYC).", "Together these used 13 vCPU-hours."]}}